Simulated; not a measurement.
{"formula": "Na3Mn4Te6", "space_group": "C2/m", "property": "orbital make-up of the electronic states", "method": {"name": "r²SCAN+rVV10, with Löwdin's projections of the states", "program": "our DFT code", "known_error": "In our tests on 61 crystals, our DFT code and VASP agreed within 0.05 eV on a centre and 1 point on a share nine times in ten, but another choice of orbitals often changes a share by 10 to 60% of itself, and typically moves a centre by 0.1 eV, or by 0.3 for an early metal's d and 0.7 for a metal's p."}, "notes": ["Our DFT code projects the states on free atoms' orbitals, made orthogonal by Löwdin's method, and our own script averages over energy, so counts and shares are approximate.", "A shell's centre is the mean energy of the middle 80% of its filled states, over all its element's atoms, and its marks are the means around their 10% and 90% points. Its count includes its share of the bonds, so a formally empty shell has one too.", "Energies are from the Fermi level, and states are counted down to −12 eV, or −17 for Te 5s and Te 5p. A shell may have gaps between its marks, so its centre is a mean and needn't be a level. Weight in a distant band can pull a mark far out, and the centre too.", "Densities of states are of both spins, and are converged to about 5%, except beside narrow peaks and in dips. Those at the Fermi level are averaged over about 0.1 eV, so beside a steep edge they take in its tail.", "The rest of the states lies in shells that aren't named, such as most elements' outer s, or in no orbital, as between the atoms. Most metals' empty p shells aren't projected on, so their neighbours' counts and shares take in part of that weight.", "These states are calculated without spin–orbit coupling, which would split Te 5p.", "The remaining notes are on the crystal's structure and ground state.", "r²SCAN+rVV10 can give a metal moments that are too large, or that the real one lacks, and can choose the wrong order."], "structure": {"cell": {"a": 7.524, "b": 13.244, "c": 7.649, "beta": 90.79}, "sites": [["Na", "2a", 0, 0, 0], ["Na", "4g", 0, 0.3411, 0], ["Mn", "8j", 0.1774, 0.1614, 0.3832], ["Te", "4i", 0.3406, 0, 0.2574], ["Te", "8j", 0.1645, 0.1673, 0.7363]], "relaxed_in": "r²SCAN+rVV10", "starting_structure": "a calculated one from the Materials Project"}, "values": {"filled_shells": {"Mn 3d": {"electrons_per_atom": 5.4, "centre_eV": -3.08, "lower_mark_eV": -4.0, "upper_mark_eV": -1.2}, "Te 5s": {"electrons_per_atom": 1.8, "centre_eV": -10.67, "lower_mark_eV": -11.2, "upper_mark_eV": -8.9}, "Te 5p": {"electrons_per_atom": 5.0, "centre_eV": -2.12, "lower_mark_eV": -4.0, "upper_mark_eV": -0.6}}, "states_at_the_fermi_level_per_eV_per_atom": 0.28, "mean_states_per_eV_per_atom_in_ranges_from_the_fermi_level": {"−1.5 to 0 eV": 0.76, "−0.3 to 0 eV": 0.42, "0 to 0.3 eV": 0.22, "0 to 1.5 eV": 0.051}, "shares_at_the_fermi_level_percent": {"Te 5p": 77, "Mn 3d": 19, "the rest": 4}, "states_at_the_fermi_level_per_eV_per_atom_of_its_element": {"Mn 3d": 0.17, "Te 5s": 0.003, "Te 5p": 0.47}}, "ground_state": {"method": "r²SCAN+rVV10", "program": "our DFT code", "energy_above_hull_meV_per_atom": 44, "magnetic_order": "antiferromagnetic"}, "notes_on_the_results": {"notes": ["Within 1.5 eV of the Fermi level the density of states, per eV and atom and averaged over about 0.1 eV, is highest (1.14) at −1.15 eV. Within 1.5 eV of the Fermi level it is lowest (0.000) at +1.10 eV."]}, "run_times": {"this_property": ["Our DFT code, r²SCAN+rVV10 single point with density of states (13 atoms, 180 k-points, 900-point k-mesh for the density of states, spin-polarised): 5.2 min on 16 vCPUs (AMD EPYC)."]}}